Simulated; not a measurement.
{"formula": "C12H15ClN2OS", "space_group": "P-1", "property": "effective masses", "method": {"name": "r²SCAN+rVV10 without spin–orbit coupling or phonons, as the bare bands' conductivity masses, averaged over each edge's carriers at 300 K", "program": "The DFT code and BoltzTraP2 26.3.1"}, "notes": ["A carrier's mass is the harmonic mean over directions.", "The distance to the next band is the least at one k-point, among the states within 0.1 eV of the edge.", "A density-of-states mass gives the effective density of states at 300 K, and can lie under the conductivity mass where a band isn't parabolic.", "Values are capped at 50 mₑ. A heavier mass is only rough, and the interpolation's noise can make it far too light.", "Coordinates of k are in the reciprocal axes of the conventional cell.", "The remaining notes are on the crystal's structure and ground state.", "In a crystal of molecules, the gap in r²SCAN+rVV10 was typically 35 to 45% narrower than by G₀W₀ in our tests."], "structure": {"cell": {"a": 5.968, "b": 9.247, "c": 11.843, "alpha": 102.22, "beta": 96.03, "gamma": 93.67}, "sites": [["C", "2i", 0.0138, 0.3997, 0.2713], ["C", "2i", 0.0242, 0.8051, 0.0478], ["C", "2i", 0.0252, 0.7102, 0.1419], ["C", "2i", 0.0666, 0.313, 0.1679], ["C", "2i", 0.0854, 0.7151, 0.9332], ["C", "2i", 0.1946, 0.5422, 0.7279], ["C", "2i", 0.1893, 0.92, 0.6013], ["C", "2i", 0.2956, 0.6569, 0.9296], ["C", "2i", 0.3224, 0.927, 0.181], ["C", "2i", 0.3506, 0.5697, 0.8274], ["C", "2i", 0.4343, 0.1488, 0.4186], ["C", "2i", 0.4719, 0.9698, 0.7687], ["H", "2i", 0.0372, 0.593, 0.1054], ["H", "2i", 0.0908, 1.0062, 0.6446], ["H", "2i", 0.1307, 0.2777, 0.8179], ["H", "2i", 0.1333, 0.4228, 0.3497], ["H", "2i", 0.1243, 0.8118, 0.6158], ["H", "2i", 0.1649, 0.9147, 0.5079], ["H", "2i", 0.1946, 0.0692, 0.0122], ["H", "2i", 0.2292, 0.2677, 0.1657], ["H", "2i", 0.2567, 0.1204, 0.3835], ["H", "2i", 0.3322, 0.0198, 0.8112], ["H", "2i", 0.4193, 0.6804, 1.0066], ["H", "2i", 0.4536, 0.1446, 0.5104], ["H", "2i", 0.5112, 0.5215, 0.8246], ["H", "2i", 0.4824, 0.2636, 0.411], ["H", "2i", 0.4874, 0.8625, 0.7943], ["O", "2i", 0.1914, 0.1459, 0.9637], ["N", "2i", 0.1968, 0.9318, 0.0882], ["N", "2i", 0.4273, 0.9566, 0.6443], ["S", "2i", 0.2652, 0.7815, 0.2511], ["Cl", "2i", 0.2629, 0.431, 0.6008]], "relaxed_in": "r²SCAN+rVV10", "starting_structure": "a measured one from the Crystallography Open Database"}, "values": {"electron_mass_mₑ": 7.6, "electron_masses_by_direction_mₑ": {"at 6° from b": 5.5, "at 24° from a": 7.2, "at 10° from [101]": 13}, "electron_density_of_states_mass_mₑ": 7.3, "effective_density_of_conduction_states_at_300_K_per_cm3": 4.9e+20, "conduction_bottom_at": "near k = (0.33, −0.19, 0.13)", "distance_to_the_next_conduction_band_eV": 0.0, "hole_mass_mₑ": 37, "hole_masses_by_direction_mₑ": {"at 6° from the normal to the bc plane": 17, "at 4° from c": "over 50", "at 3° from the normal to the ac plane": "over 50"}, "hole_density_of_states_mass_mₑ": 11, "effective_density_of_valence_states_at_300_K_per_cm3": 9.4e+20, "valence_top_at": "zone-boundary point k = (0.5, 0.5, −0.5)", "distance_to_the_next_valence_band_eV": 0.1}, "ground_state": {"method": "r²SCAN+rVV10", "program": "dft", "energy_above_hull_meV_per_atom": 232, "magnetic_order": "none"}, "notes_on_the_results": {"notes": ["Holes, whose edge lies at the zone-boundary point k = (0.5, 0.5, −0.5): 16.8 mₑ at 6° from the normal to the bc plane, 55 at 4° from c and 250 at 3° from the normal to the ac plane, with a harmonic mean of 36.7. Their density-of-states mass, with all bands and valleys, is 11.2 mₑ. At the edge's own wavevector, the next band lies 0.22 eV lower. Among the states within 0.1 eV of the edge, that vertical distance falls to about 0.10 eV."], "on_the_method": {"known_error": "We have no test on crystals of molecules or on bands as narrow as its electrons' and holes', whose masses depend strongly on the functional, and whose real carriers often hop as small polarons."}}, "run_times": {"this_property": ["r²SCAN+rVV10 single point with band energies, 6 runs (64 atoms, 16 k-points): from 11 s (bands at 1 k-point) to 2.1 min (bands at 320 k-points) on 16 vCPUs (Intel Xeon), summing to 5.2 min.", "BoltzTraP2, band interpolation and Boltzmann transport (64 atoms, 6 bands, 363 irreducible k-points): 4 s on 4 vCPUs (Intel Xeon).", "Together these used 84 vCPU-minutes."]}}